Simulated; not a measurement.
{"formula": "LaTi3O7", "space_group": "P2_1/m", "property": "refractive index and optical absorption", "method": {"name": "r²SCAN+U by independent particles, moved to HSE06's gap, without excitons, local fields, phonons or spin–orbit coupling", "program": "dft", "known_error": "We have no test on magnets, and in our tests on 54 other crystals with direct gaps over 1.2 eV, it missed the refractive index measured below the gap by 3% on average."}, "notes": ["In a magnet one shift for all transitions is crude, and those within an ion's own shell, which colour many such crystals, are missing. r²SCAN+U misplaces the f levels of La, so the transitions from or to them are unreliable.", "HSE06 can hold up moments and open a false gap in a compound that is really a metal, as many with one d electron or a mixed valence are.", "The onsets share the error of HSE06's gap. In our tests on seven magnetic oxides of Ti or V, HSE06's gap was 0.9 to 2.2 eV wider than the measured one.", "The remaining notes are on the crystal's structure and ground state.", "r²SCAN+U can choose the wrong magnetic order, or give one to a crystal that really has none.", "A U can give moments to a compound with one d electron that really has none, as it does the metal SrVO₃, and VO₂, whose ions really pair."], "values": {"refractive_index_at_long_wavelengths": 2.51, "electronic_permittivity": 6.31, "refractive_index_at_589_nm": 1.74, "refractive_index_at_589_nm_by_polarisation": {"at 13° from c": 1.48, "at 4° from b": 1.87, "at 20° from a": 2.26}, "birefringence_at_long_wavelengths": 0.437, "birefringence_at_589_nm": 0.777, "abbe_number": null, "onset_of_direct_absorption_at_1_per_μm_eV": 1.39, "onset_above_band_gap_eV": 0.08, "onset_of_direct_absorption_at_10_per_μm_eV": 1.46, "direct_absorption_at_589_nm_per_μm": 20, "efficiency_of_an_ideal_solar_cell_0.5_μm_thick_by_direct_absorption_percent": 29.7}, "structure": {"cell": {"a": 6.494, "b": 3.9, "c": 10.499, "beta": 96.39}, "sites": [["La", "2e", 0.0025, 0.25, 0.1612], ["Ti", "2e", 0.2527, 0.25, 0.6527], ["Ti", "2e", 0.5431, 0.25, 0.896], ["Ti", "2e", 0.6946, 0.25, 0.5528], ["O", "2e", 0.2405, 0.25, 0.8364], ["O", "2e", 0.3627, 0.25, 0.4834], ["O", "2e", 0.4659, 0.25, 0.0777], ["O", "2e", 0.5539, 0.25, 0.7166], ["O", "2e", 0.7708, 0.25, 0.3644], ["O", "2e", 0.8405, 0.25, 0.937], ["O", "2e", 0.9485, 0.25, 0.6527]], "relaxed_in": "r²SCAN+U (U = 1.4 eV on Ti)", "starting_structure": "a guess, made by putting other elements into another crystal's structure, and relaxing or resizing it with learned potentials"}, "ground_state": {"method": "r²SCAN+U", "program": "dft", "energy_above_hull_meV_per_atom": 12, "magnetic_order": "antiferromagnetic"}, "notes_on_the_results": {"notes": ["Every transition is moved up by 0.60 eV, which makes the least direct gap 1.37 eV, as in HSE06. The band gap in HSE06 is 1.31 eV, and without phonons nothing is absorbed between the two.", "The transition across r²SCAN+U's least direct gap is forbidden or nearly so: its Kane energy 2|p|²/m is under 0.01 eV. No transition at that point up to 3.0 eV higher has a mean Kane energy of 1 eV. But absorption is strong just above that gap, so the transition across the least direct gap doesn't describe the edge.", "Some polarisation reaches 1 per μm at 1.37 eV, and at 1.47 eV all of them do, a spread of 0.10 eV. The first polarisation lies at 15° from c and the last nearly perpendicular to the bc plane, 82° apart.", "Up to 8 eV, the mean ε₂, smoothed, has peaks of 5.4 at 1.6 eV and 6.2 at 5.5 eV.", "Light of 589 nm lies above the direct gap, so the index there is the real part of a complex one, which we haven't tested and which can change fast with the wavelength. The mean index doesn't rise from 656 nm to 486, where it is 2.39 and 1.89, so it has no Abbe number.", "Sunlight (AM1.5G) offers 35.7 mA/cm² above the band gap of 1.31 eV, of which a film 500 nm thick on a mirror, with no reflection at its front, absorbs 32.0 by direct transitions. With only the radiative loss of a perfect absorber with that gap, a film's efficiency would be 29.7%."]}, "run_times": {"this_property": ["HSE06 single point with band energies (44 atoms, 18 k-points, bands at 3 k-points, spin-polarised): 12 min on 32 vCPUs (AMD EPYC).", "r²SCAN+U single point with independent-particle optics, 2 runs (44 atoms, 75 k-points, spin-polarised): 1.9 min (1 k-point for the optics, 163 empty bands) and 2.0 h (227 empty bands) on 16 vCPUs (AMD EPYC).", "Together these used 40 vCPU-hours."]}}